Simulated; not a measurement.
{"formula": "AgSn5As4", "space_group": "I4/mmm", "property": "orbital make-up of the electronic states", "method": {"name": "r²SCAN, with Löwdin's projections of the states", "program": "our DFT code", "known_error": "In our tests on 61 crystals, our DFT code and VASP agreed within 0.05 eV on a centre and 1 point on a share nine times in ten, but another choice of orbitals often changes a share by 10 to 60% of itself, and typically moves a centre by 0.1 eV, or by 0.3 for an early metal's d and 0.7 for a metal's p."}, "notes": ["Our DFT code projects the states on free atoms' orbitals, made orthogonal by Löwdin's method, and our own script averages over energy, so counts and shares are approximate.", "A shell's centre is the mean energy of the middle 80% of its filled states, over all its element's atoms, and its marks are the means around their 10% and 90% points. Its count includes its share of the bonds, so a formally empty shell has one too.", "Energies are from the Fermi level, and states are counted down to −12 eV, or −17 for Sn 5s, Sn 5p, As 4s and As 4p. A shell may have gaps between its marks, so its centre is a mean and needn't be a level. Weight in a distant band can pull a mark far out, and the centre too.", "Densities of states are of both spins, and are converged to about 5%, except beside narrow peaks and in dips. Those at the Fermi level are averaged over about 0.1 eV, so beside a steep edge they take in its tail.", "The rest of the states lies in shells that aren't named, such as most elements' outer s, or in no orbital, as between the atoms. Most metals' empty p shells aren't projected on, so their neighbours' counts and shares take in part of that weight.", "These states are calculated without spin–orbit coupling, which would split Sn 5p.", "The remaining notes are on the crystal's structure and ground state.", "r²SCAN puts grey tin, the reference for Sn, about 0.1 eV per atom too far below white tin, the metal (against the real difference in Mehl et al., arXiv:2010.07168). So a metal's formation energy can be about 0.1 eV too high for each Sn atom, as our fit to measured intermetallics also finds, with a wide scatter. That changes its energy above the hull only where elemental Sn is a competing phase."], "structure": {"cell": {"a": 4.059, "c": 28.984}, "sites": [["Ag", "2a", 0, 0, 0], ["Sn", "2b", 0, 0, 0.5], ["Sn", "4e", 0, 0, 0.1022], ["Sn", "4e", 0, 0, 0.3009], ["As", "4e", 0, 0, 0.1992], ["As", "4e", 0, 0, 0.399]], "relaxed_in": "r²SCAN", "starting_structure": "a calculated one from the Alexandria database"}, "values": {"filled_shells": {"Ag 4d": {"electrons_per_atom": 9.8, "centre_eV": -5.09, "lower_mark_eV": -5.7, "upper_mark_eV": -4.3}, "Sn 5s": {"electrons_per_atom": 1.6, "centre_eV": -6.73, "lower_mark_eV": -10.5, "upper_mark_eV": -1.7}, "Sn 5p": {"electrons_per_atom": 2.2, "centre_eV": null, "lower_mark_eV": null, "upper_mark_eV": -0.8}, "As 4s": {"electrons_per_atom": 1.7, "centre_eV": -10.81, "lower_mark_eV": -12.6, "upper_mark_eV": -5.1}, "As 4p": {"electrons_per_atom": 3.6, "centre_eV": -3.25, "lower_mark_eV": -7.5, "upper_mark_eV": -0.9}}, "states_at_the_fermi_level_per_eV_per_atom": 0.38, "mean_states_per_eV_per_atom_in_ranges_from_the_fermi_level": {"−1.5 to 0 eV": 0.43, "−0.3 to 0 eV": 0.39, "0 to 0.3 eV": 0.39, "0 to 1.5 eV": 0.36}, "shares_at_the_fermi_level_percent": {"Sn 5p": 39, "As 4p": 35, "Sn 5s": 17, "As 4s": 4, "Ag 4d": 1, "the rest": 5}, "states_at_the_fermi_level_per_eV_per_atom_of_its_element": {"Ag 4d": 0.052, "Sn 5s": 0.13, "Sn 5p": 0.3, "As 4s": 0.034, "As 4p": 0.33}}, "ground_state": {"method": "r²SCAN", "program": "our DFT code", "energy_above_hull_meV_per_atom": 77, "magnetic_order": "none"}, "notes_on_the_results": {"notes": ["Part of Sn 5p lies far down, among the s bands, which pull its lower mark down to −10.9 eV, and can pull its centre too, which comes out at −3.80 eV, so neither is given as a value.", "Within 1.5 eV of the Fermi level the density of states, per eV and atom and averaged over about 0.1 eV, is highest (0.55) at the lower end of that range. Within 1.5 eV of the Fermi level it is lowest (0.27) at +1.45 eV."]}, "run_times": {"this_property": ["Our DFT code, r²SCAN single point with density of states (10 atoms, 9×9×9 k-mesh, 16×16×16 k-mesh for the density of states): 57 s on 16 vCPUs (Intel Xeon)."]}}